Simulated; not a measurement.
{"film": "amorphous Ga–Zn oxide (Ga:Zn = 2:1)", "defect": "one added H", "method": "Plane-wave PAW DFT in VASP 6.6.1, with the potentials In_d, Ga_d_GW, Zn, O and H, at 450 eV, in a periodic amorphous cell of about 72 metal atoms, made self-consistent at the one k-point (¼, ¼, ¼). Each run begins with a rough one in PBEsol, which in a charged cell gives a BRMIX warning, as it starts from neutral atoms. Every run is a single point at a structure that r²SCAN relaxed in our DFT code, in a cell that a learned potential had quenched. A defect's structure is a minimum from a search about one site. It needn't be the lowest there, nor its charge the stable one. The cell has one defect for about 100 O, and a uniform background cancels any charge. Its O are matched to the perfect film's by the least movement, which also names any vacant site, and a distance from the defect is from the nearest of that site and its H. r²SCAN and LAK are meta-GGAs, and HSE06 is a screened hybrid. A quadrupole coupling, as NMR sees it, is C_Q = eQV_zz/h, where V_zz is the largest principal value in size of the electric field gradient at the nucleus, with the atoms at rest and no spin. η is that tensor's asymmetry, from 0 to 1, and near 1 the sign of C_Q means little. Q is 2.85783 for ²H, −25.58 for ¹⁷O, 772 for ¹¹⁵In, 107 for ⁷¹Ga and 122 for ⁶⁷Zn, in mb (Pyykkö, Mol. Phys. 116, 1328, 2018), the last good to 8%. The cores are frozen, so their polarisation is left out. The atoms described are any H, any hydroxyl's O, the nearest metal to any H on metal and, where electrons are trapped, the nearby metal or pair of metals whose spheres gain most s electrons in r²SCAN. Beside an H, those must also match the metals that hold the electrons in our DFT code. If that leaves no O or no metal, the most changed one is added, which is that within 4 Å whose 1s level the defect moves most, up or down. In, Ga and Zn count as bonded to O within 2.65, 2.35 and 2.5 Å, and to H within 2.45, 2.2 and 2.25, and H to O within 1.3.", "film's_making": "The film is modelled by 8 cubic, periodic and stoichiometric cells of 168 atoms, with no surface and no hydrogen of their own. A learned potential cooled each from a melt, at 10 K/ps from 1,900 to 700 K, at no pressure. r²SCAN relaxed the cells to zero pressure, though a cube keeps a shear stress of about 1 GPa, and aged them: it put a vacancy (neutral, and +2) or a proton at each O, or a hydride beside each metal atom, relaxed, undid that and relaxed again, and kept any form that was over 0.04 eV lower with no O–O or metal–metal bond. A wider search can still find lower ones. A sputtered or ALD film isn't made so, and its structure may differ.", "known_errors": "Against PySCF's r²SCAN with all electrons in 11 small molecules, the gradients at In, Ga and Zn were on average 10 to 12% too small with the usual potentials, and 2 to 4% with semicore ones, which free the next s and p shells. With either they were about 4% too small at O, and 3% too large at H. In four cells of amorphous InGaZnO₄, semicore potentials raised In's by 10%, Ga's by 9% and Zn's by 4%. No value here is corrected for that. In five defects' cells with the usual potentials, a cutoff of 600 eV or four k-points moved an element's in r²SCAN by under 1% on average. No larger cell was tried, and no second code has repeated a film.", "lab_check": "Against seven measured couplings of Zn, Ga and O in crystalline oxides and hydroxides, r²SCAN's median miss was 20%, which misses our bar of 15%, LAK's 20% and HSE06's 18%. r²SCAN's were 20 to 26% too small at three Ga, 43% at the one Zn, and up to 17% too large at three O. With semicore potentials, which we tried afterwards, its median miss was 18%. We found none at In or H, or in a film.", "series": "Quadrupole couplings: added H atoms in amorphous Ga–Zn oxide (Ga:Zn = 2:1)", "cell": {"name": "cell 5, site 133", "atoms_with_no_defect": "Ga48 Zn24 O96", "side_Å": 12.79, "film's_density_g/cm³": 5.08}, "charge": "−1", "hydrogen_is": "a hydroxyl", "atoms_within_4_Å_of_the_defect_or_described_below,_by_their_numbers_in_this_cell,_xyz_in_Å": "H 168: 0.00 0.00 0.00; O 80: -0.42 0.83 0.27; O 143: -1.50 -1.01 -1.39; Ga 40: -2.27 0.54 -0.56; Zn 51: 0.86 2.23 -0.45; Zn 68: -0.29 0.50 2.39; O 94: 1.45 -0.34 2.05; Ga 16: -1.19 -2.70 -0.69; O 133: -0.82 -2.72 1.13; O 135: 0.73 -0.43 -3.05; O 161: -1.75 1.35 -2.27; Ga 38: -1.08 -0.19 -3.17; O 160: -1.76 -0.72 2.80; O 105: 1.93 2.15 -2.04; O 153: 1.49 3.01 1.19; Ga 24: 2.81 1.06 1.94; O 146: 3.48 0.89 0.22; O 111: 2.83 -1.94 -1.17; Zn 55: 1.46 -2.17 -2.54; O 124: -3.08 1.99 0.27; O 101: -3.66 -0.47 0.25; O 98: 0.01 -3.28 -1.89; O 109: -0.85 2.19 3.11; Ga 45: 3.72 -0.33 -1.15; Ga 4: 1.96 0.87 -3.37", "about_this_form": ["Its H is bonded as at charge +1, and metals nearby trap the two further electrons. Except in Ga-rich films with no In, such forms nearly always lie over their site's form at +1 in HSE06, even with the Fermi level at the conduction edge.", "The film doesn't go back once this defect is undone, so its changes include a lasting rearrangement."], "nuclei": [{"nucleus": "²H of atom 168", "is": "a hydroxyl's H", "neighbours_(and_how_many_O_each_metal_has)": "nearest O at 0.970 and 2.28 Å; its O has Zn at 2.03 Å (4 O), Ga at 2.04 Å (5 O), Zn at 2.15 Å (4 O)", "C_Q_MHz": {"r²SCAN": 0.287, "LAK": 0.287, "HSE06": 0.29}, "η": {"r²SCAN": 0.04, "LAK": 0.04, "HSE06": 0.04}}, {"nucleus": "¹⁷O of atom 80", "is": "a hydroxyl's O", "neighbours_(and_how_many_O_each_metal_has)": "Zn at 2.03 Å (4 O), Ga at 2.04 Å (5 O), Zn at 2.15 Å (4 O); H at 0.970 Å", "from_the_defect_Å": 0.97, "in_the_perfect_film": "Ga at 1.87 Å (5 O), Zn at 1.89 Å (4 O), Zn at 1.91 Å (4 O)", "moved_from_there_Å": 0.03, "in_the_perfect_film_in_r²SCAN": {"C_Q_MHz": 5.55, "η": 0.46}, "C_Q_MHz": {"r²SCAN": -5.58, "LAK": -5.91, "HSE06": -5.58}, "η": {"r²SCAN": 0.62, "LAK": 0.58, "HSE06": 0.61}}, {"nucleus": "⁷¹Ga of atom 24", "is": "a metal with a share of the trapped electrons", "neighbours": "O at 1.85 and 1.95 Å; nearest metal Zn at 2.43 Å", "from_the_defect_Å": 3.57, "in_the_perfect_film": "O at 1.82, 1.84, 1.87 and 1.91 Å; nearest metal Ga at 2.93 Å", "moved_from_there_Å": 2.24, "s_electrons_gained_in_r²SCAN": 0.25, "in_the_perfect_film_in_r²SCAN": {"C_Q_MHz": 21.7, "η": 0.5}, "C_Q_MHz": {"r²SCAN": 45.6, "LAK": 46.5, "HSE06": 46.7}, "η": {"r²SCAN": 0.81, "LAK": 0.85, "HSE06": 0.84}}], "other_atoms_within_4_Å": {"columns": "the atom (and its neighbours), its distance from the defect in Å, C_Q in MHz in the perfect film in r²SCAN, the same here in r²SCAN, LAK and HSE06, and η here in r²SCAN", "rows": ["O 143 (Ga3, was Ga3Zn) 2.28 4.91 4.75 4.47 4.90 0.53", "Ga 40 (5 O) 2.40 17.6 31.4 31.6 32.5 0.52", "Zn 51 (4 O) 2.44 24.5 -18.7 -19.0 -19.3 0.40", "Zn 68 (4 O) 2.45 -15.5 22.7 23.3 23.6 0.81", "O 94 (Ga2Zn) 2.53 4.71 3.22 2.96 3.36 0.37", "Ga 16 (4 O) 3.03 10.3 -10.0 -10.0 -10.6 0.66", "O 133 (Ga3) 3.05 6.27 5.90 5.49 6.12 0.56", "O 135 (Ga2Zn) 3.17 5.30 5.11 4.72 5.34 0.30", "O 161 (Ga3) 3.17 5.08 5.09 4.71 5.28 0.58", "Ga 38 (5 O) 3.35 18.6 20.3 20.4 20.9 0.96", "O 160 (Ga2Zn) 3.39 5.46 5.23 4.85 5.43 0.27", "O 105 (Ga2Zn) 3.53 5.24 6.15 5.84 6.29 0.22", "O 153 (Ga2Zn) 3.56 5.19 3.76 3.62 3.93 0.14", "O 146 (Ga2Zn) 3.60 5.27 -4.50 -4.26 -4.67 0.96", "O 111 (Ga2Zn) 3.63 5.63 5.40 4.94 5.64 0.61", "Zn 55 (4 O) 3.65 -6.5 -4.4 -4.4 -4.4 0.94", "O 124 (Ga3) 3.68 4.44 -4.37 -4.02 -4.59 0.79", "O 101 (Ga2Zn) 3.70 4.68 4.50 4.09 4.72 0.40", "O 98 (GaZn2) 3.78 4.51 4.48 4.13 4.65 0.61", "O 109 (Ga2Zn) 3.90 6.08 6.06 5.68 6.22 0.18", "Ga 45 (4 O) 3.91 18.9 -13.5 -13.4 -14.0 0.85", "Ga 4 (4 O) 3.99 10.8 -8.4 -8.4 -8.8 0.92"]}, "run_times": ["r²SCAN ground state, with core levels and field gradients, in VASP, 2 runs (168 to 169 atoms): 668 to 681 s each on 16 vCPUs (AMD EPYC).", "LAK ground state, with core levels and field gradients, in VASP (169 atoms): 543 s on 16 vCPUs (Intel Xeon).", "HSE06 ground state, with core levels and field gradients, in VASP (169 atoms): 2,326 s on 16 vCPUs (AMD EPYC)."]}